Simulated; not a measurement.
{"material": "amorphous Ge₈Te₇₈Se₁₄", "nominal_atomic_percent": {"Ge": 8.0, "Se": 14.0, "Te": 78.0}, "how_its_cells_were_made": "A learned potential (a NEP) cooled 6 melts of about 100 atoms (starting temperature 1200 K) at 0.7 to 2.1 K/ps, under 0.3 GPa, and another, PET-MAD, annealed them. VASP, in r²SCAN+rVV10 without spin, then relaxed each glass's atoms and volume at 0 K. The melts were cooled under a load, which was chosen to bring six trial glasses near their measured densities. So fast a quench leaves more disorder than a real glass has, and the composition may really crystallise or unmix.", "cell": "Number 6 of 6. One cell's values scatter about the glass's.", "atoms_in_the_cell": {"Ge": 8, "Se": 14, "Te": 78}, "structure": {"method": "A learned potential's quench, last relaxed in r²SCAN+rVV10 by our DFT code.", "cubic_cell_side_angstrom": 15.176, "positions_angstrom": {"Ge": [[4.89, 10.49, 0.72], [0.21, 8.77, 2.02], [4.64, 10.3, 3.73], [3.91, 4.86, 5.23], [7.32, 6.63, 4.89], [1.03, 5.38, 3.2], [1.24, 6.06, 14.81], [0.9, 11.43, 4.49]], "Se": [[7.3, 10.54, 0.27], [0.73, 13.75, 4.92], [1.22, 7.66, 3.89], [4.53, 12.23, 2.3], [3.24, 4.58, 2.95], [15.02, 4.99, 1.2], [3.62, 10.82, 13.95], [0.91, 11.06, 2.15], [4.41, 8.61, 2.07], [15.1, 5.47, 12.9], [7.05, 5.93, 10.19], [1.39, 8.4, 15.14], [9.88, 2.52, 5.5], [8.94, 6.5, 6.71]], "Te": [[9.7, 5.04, 1.54], [1.94, 14.65, 0.48], [10.86, 13.85, 9.39], [0.49, 14.78, 13.24], [7.04, 10.33, 4.85], [12.96, 2.42, 11.02], [8.56, 4.26, 11.62], [7.12, 4.44, 3.39], [12.3, 6.17, 10.38], [7.33, 1.67, 13.96], [15.05, 2.3, 13.47], [4.53, 5.65, 10.45], [6.03, 0.95, 2.3], [9.96, 10.07, 8.7], [7.39, 10.45, 11.67], [12.75, 1.98, 15.16], [10.55, 8.47, 6.46], [0.67, 7.29, 7.44], [12.23, 14.56, 11.98], [13.52, 1.18, 6.68], [13.31, 13.97, 8.03], [9.45, 13.37, 13.62], [0.02, 1.18, 1.94], [2.95, 10.39, 5.72], [7.84, 13.25, 11.38], [7.41, 0.66, 8.22], [13.45, 7.57, 13.05], [6.65, 9.65, 9.14], [6.96, 4.14, 7.66], [3.65, 0.67, 12.0], [3.49, 14.97, 7.55], [6.86, 13.08, 8.15], [5.79, 2.91, 5.42], [0.92, 6.17, 9.97], [11.34, 9.8, 12.83], [0.17, 1.12, 9.59], [4.34, 13.37, 14.08], [13.96, 10.2, 5.53], [1.77, 4.32, 6.77], [6.97, 7.69, 13.68], [7.76, 13.02, 0.7], [11.8, 0.95, 4.52], [13.25, 12.06, 11.12], [3.88, 9.38, 9.73], [4.14, 7.42, 12.9], [3.24, 11.94, 10.53], [6.12, 1.91, 11.35], [12.46, 7.04, 4.21], [11.85, 4.7, 8.04], [10.08, 7.89, 10.72], [13.93, 14.18, 3.18], [11.78, 4.54, 3.3], [1.84, 12.91, 8.37], [0.44, 8.7, 11.2], [11.47, 14.16, 1.11], [4.42, 3.27, 8.69], [2.07, 2.8, 10.71], [8.12, 8.43, 3.2], [4.7, 1.19, 14.97], [11.25, 5.77, 14.3], [9.37, 12.52, 6.98], [14.97, 3.83, 4.85], [4.9, 7.22, 5.81], [10.74, 2.45, 9.16], [4.92, 14.02, 5.39], [3.64, 5.15, 14.43], [9.92, 8.18, 14.76], [9.99, 1.3, 1.59], [15.08, 11.39, 13.14], [3.55, 0.43, 3.51], [13.03, 11.07, 14.99], [14.75, 9.7, 8.71], [10.8, 2.2, 13.03], [8.14, 0.7, 5.5], [12.78, 8.56, 1.91], [12.02, 12.15, 4.97], [10.14, 12.22, 2.66], [7.27, 4.88, 14.05]]}}, "density": {"method": "The volume that VASP's r²SCAN+rVV10 gave after the learned potential's quench.", "known_error": "It was about 4% under the measured density in 32 chalcogenide glasses and films.", "g_per_cm3": 5.53}, "thermal_conductivity": {"method": "Calculated by the harmonic theory of Allen and Feldman, in r²SCAN+rVV10 without spin, by our plane-wave PAW DFT code. That relaxed the cell's atoms again at its volume, to 0.003 eV/Å, and found its force constants by perturbation theory, at 300 eV and Γ. They were interpolated to 4×4×4 wavevectors. The long-ranged forces of the Born charges are left out in this cell, where the filled and empty levels at that k-point, which may be a defect's, lie within 0.5 eV, and the levels there are smeared by 0.05 eV. A mode's diffusivity sums its couplings to the others by the heat flux, and we gave that sum's delta function a Gaussian's standard deviation of 0.27 meV, which is four spacings of the lower half of the modes. The modes have Bose–Einstein statistics, and the structure is frozen at every temperature. Anharmonicity, the long free paths of sound waves, any electrons' heat and a film's interfaces are left out.", "known_error": "It usually reads low, and it failed its check on changes. For about 35 chalcogenide glasses and films at room temperature, it gave a median of about 0.75 of the measured value, and 0.6 to 1.15 for eight in ten. Most bulk selenides read about 0.7, as did Ge₂Sb₂Te₅, the best-measured film, while one laboratory's films and two Te-rich glasses mostly read high. It followed the changes among bulk Ge–Ga–Se glasses, but among like tellurides it did worse than assuming none. Other temperatures are unchecked, and many such glasses soften or crystallise below 600 K.", "at_300_k_w_per_m_k": 0.138, "along_x_y_and_z_at_300_k_w_per_m_k": [0.143, 0.122, 0.15], "by_temperature_w_per_m_k": {"100 K": 0.131, "150 K": 0.135, "200 K": 0.137, "250 K": 0.138, "300 K": 0.138, "400 K": 0.139, "500 K": 0.139, "600 K": 0.139}}, "notes_on_the_results": {"remarks": ["1 of the 6 melts showed Bragg peaks at first, and ended amorphous only when cooled again, faster."]}, "run_times": ["r²SCAN+rVV10 relaxation, perturbation theory and Allen–Feldman sums in our DFT code (100 atoms): 3,118 s on 16 vCPUs (AMD EPYC)."]}